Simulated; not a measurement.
{"formula": "Ba3MgRuIrO9", "space_group": "P-3m1", "property": "band gap", "method": {"name": "HSE06, without phonons or spin–orbit coupling", "program": "dft", "known_error": "In our one test on a magnet of a 4d or 5d metal HSE06's gap was about 2 eV wider than the measured one, and in 44 magnetic insulators of 3d metals it missed by 0.7 eV on average."}, "notes": ["Whether the gap is direct is judged in the zone of the magnetic cell, which is twice as large as the crystal's primitive cell and folds its bands.", "HSE06 with spin–orbit coupling isn't set up here for magnets.", "Spin–orbit coupling, which is left out, may change this gap.", "The remaining notes are on the crystal's structure and ground state.", "The magnetic orders were compared without spin–orbit coupling, which is strong on Ru and Ir, and can change which is lowest.", "r²SCAN can choose the wrong magnetic order, or give one to a crystal that really has none."], "caution": "Some of these results are doubtful; see the notes after them.", "structure": {"cell": {"a": 5.773, "c": 14.212}, "sites": [["Ba", "2c", 0, 0, 0.2488], ["Ba", "2d", "1/3", "2/3", 0.0883], ["Ba", "2d", "1/3", "2/3", 0.41], ["Mg", "1a", 0, 0, 0], ["Mg", "1b", 0, 0, 0.5], ["Ru", "2d", "1/3", "2/3", 0.6531], ["Ir", "2d", "1/3", "2/3", 0.8448], ["O", "6i", 0.1717, 0.8283, 0.583], ["O", "6i", 0.1709, 0.8291, 0.9181], ["O", "6i", 0.484, 0.516, 0.7498]], "relaxed_in": "r²SCAN", "starting_structure": "a calculated one from the Materials Project"}, "values": {"band_gap_eV": 1.33, "gap_type": "direct", "least_direct_gap_eV": 1.33, "band_gap_with_spin_orbit_eV": null}, "ground_state": {"method": "r²SCAN", "program": "dft", "energy_above_hull_meV_per_atom": 3, "band_gap_eV": 0.17, "band_gap_with_spin_orbit_eV": 0.0, "magnetic_order": "antiferromagnetic"}, "notes_on_the_results": {"notes": ["HSE06's state is the lower of two that were found with the d or f orbitals filled differently, by 1 meV per atom.", "HSE06 can hold up moments and open a false gap in a compound of a 4d or 5d metal that is really a metal, as many ruthenates and molybdates are.", "The remaining notes are on the crystal's structure and ground state.", "In its magnetic order, a distortion strains the crystal by up to 0.4% and shifts atoms by up to 0.02 Å, which is averaged out in the structure that is given."]}, "run_times": {"this_property": ["HSE06 single point with band energies (60 atoms, 6 k-points, bands at 5 k-points, spin-polarised): 2.2 min on 32 vCPUs (AMD EPYC).", "PBEsol+U single point, 7 runs (60 atoms, 6 k-points, spin-polarised): 35 to 63 s each on 4 vCPUs (AMD EPYC), summing to 6.2 min.", "PBEsol+U search for the lowest filling of the orbitals (60 atoms, 6 k-points, spin-polarised, light settings): 15 min on 16 vCPUs (AMD EPYC).", "HSE06 single point with band energies (60 atoms, 6 k-points, bands at 5 k-points, spin-polarised): 18 min on 32 vCPUs (AMD EPYC).", "Together these used 15 vCPU-hours."]}}